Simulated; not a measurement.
{"material": "amorphous As₁₄Se₅₉Te₂₇", "family": "infrared chalcogenide glasses", "design": {"base": "Se", "second": "As", "second_percent": 14, "third": "Te", "third_percent": 27, "fourth": null, "fourth_percent": 0}, "nominal_atomic_percent": {"As": 14.0, "Se": 59.0, "Te": 27.0}, "method": "One cell of this glass. A learned potential (a NEP) made a melt of about 100 atoms at 1400 K. The DFT code then cooled it on r²SCAN+rVV10's own forces, from 1200 to 300 K at 14 K/ps under 0.3 GPa, at Γ, with large-core PAW datasets, a cutoff of 300 eV, a smearing of 0.15 eV, steps of 10 fs and a loose convergence of the electrons. It then relaxed the atoms and the volume at 0 K, with its usual datasets. One cell's values scatter about the glass's. The load was chosen to bring six trial glasses near their measured densities when a learned potential cooled them. So fast a quench leaves more disorder than a real glass has, and the composition may really crystallise or unmix. The DFT code calculated the cells in r²SCAN+rVV10 at Γ, without spin. A cell counts as relaxed if no force is over 0.15 eV/Å. A learned potential proposes how the ions follow a strain or a field, and directions in which it slides are pinned. That can leave one cell's modulus a fifth too high. The moduli are Voigt's averages, an upper bound. Neighbours are counted within 0.4 Å of the sum of their covalent radii but not across four-membered rings, and their means are over the atoms. The mean bond length averages each kind of bond's median. The formation energy is from the elements' crystals, in the same build and at the same cutoff but on their own k-meshes, with no correction. The electrons' responses are plain r²SCAN's. ε∞ and the Born charges are by perturbation theory, on a shifted 2×2×2 mesh. The spectrum is the DFT code's, of independent electrons on a 2×2×2 mesh, with the empty bands raised by HSE06's shift. Tauc's line is fitted where α is 100,000 to 400,000 per cm. The index is at 1550 nm, from that spectrum alone. The index leaves out the defects' absorption, below the Tauc gap or under 0.25 eV in r²SCAN. From that cut up to the foot of the range of Tauc's fit, or to 0.2 eV above the cut if that is higher, ε₂ is capped by a curve of Tauc's form, (1 − cut/E)², which is scaled to meet the spectrum there, so that ε₂ falls to zero with no step. That shape is a choice. The cut, and the share of ε₂ that the cap keeps, are the whole glass's. A nearly gapless cell's index can be a fifth from the others'. In plain r²SCAN this cell's gap is 0.94 eV at Γ, but 0.85 eV on the spectrum's mesh, so a gap at Γ overstates its band gap.", "check_against_measurements": "None of these values has been checked against measurements.", "atoms_in_the_cell": {"As": 14, "Se": 59, "Te": 27}, "density_g_per_cm3": 4.845, "youngs_modulus_gpa": null, "mean_coordination": 2.2, "mean_bond_length_angstrom": 2.515, "formation_energy_ev_per_atom": 0.038, "static_dielectric_constant": 17.319, "refractive_index": 3.223, "tauc_gap_ev": 1.283, "bulk_modulus_gpa": null, "shear_modulus_gpa": null, "electronic_dielectric_constant": 10.255, "hse06_gap_between_levels_at_gamma_ev": 1.318, "failures": [], "structure_relaxed_by_dft": {"cubic_cell_side_angstrom": 14.639, "positions_angstrom": {"As": [[5.883, 3.664, 14.574], [13.706, 4.115, 14.468], [3.533, 1.135, 5.019], [2.8, 4.411, 9.183], [4.329, 5.596, 2.759], [11.918, 14.374, 0.585], [14.327, 6.432, 0.282], [10.829, 11.863, 11.964], [1.184, 3.198, 6.492], [11.133, 3.647, 8.763], [8.858, 1.413, 0.11], [7.783, 13.988, 2.829], [5.174, 6.405, 7.175], [6.724, 13.096, 6.465]], "Se": [[11.88, 5.295, 3.109], [6.538, 8.401, 12.214], [7.407, 4.362, 12.789], [14.062, 4.791, 2.279], [13.701, 0.698, 1.918], [10.424, 8.841, 13.591], [2.246, 0.682, 9.102], [11.997, 7.025, 7.368], [13.584, 9.796, 0.456], [14.38, 13.829, 6.589], [7.667, 3.023, 1.466], [0.571, 6.903, 5.566], [7.743, 9.856, 1.154], [5.806, 14.142, 8.425], [8.944, 11.996, 3.603], [5.572, 13.266, 3.414], [11.706, 1.181, 13.253], [1.698, 10.876, 3.359], [5.531, 5.917, 0.679], [7.63, 11.05, 7.349], [4.377, 1.634, 2.752], [3.182, 3.54, 2.123], [3.684, 6.74, 9.09], [8.096, 5.723, 3.292], [4.156, 3.036, 6.267], [4.556, 8.176, 5.62], [7.701, 13.909, 0.429], [9.668, 3.058, 10.521], [12.897, 10.691, 11.444], [9.63, 4.741, 7.166], [12.647, 0.025, 11.429], [11.931, 10.954, 7.202], [11.946, 2.029, 5.526], [6.736, 9.052, 3.105], [11.313, 1.421, 7.727], [9.118, 10.414, 11.061], [11.342, 4.488, 14.242], [10.86, 13.607, 10.28], [4.722, 3.365, 10.187], [1.876, 9.954, 10.458], [0.972, 14.029, 1.46], [2.047, 6.134, 0.123], [7.676, 3.373, 7.063], [1.22, 1.71, 4.619], [3.792, 10.321, 2.332], [6.125, 4.784, 4.25], [10.512, 1.217, 1.882], [7.668, 5.712, 9.446], [14.128, 4.636, 11.255], [10.814, 13.134, 4.474], [2.35, 5.191, 5.694], [2.921, 11.466, 13.391], [8.369, 7.83, 4.283], [8.822, 14.378, 6.353], [2.171, 0.822, 0.006], [2.223, 12.754, 4.532], [7.028, 7.585, 8.224], [1.806, 4.326, 11.399], [0.916, 0.759, 12.69]], "Te": [[13.519, 7.158, 11.677], [8.066, 7.839, 14.084], [2.102, 7.831, 11.893], [13.375, 4.111, 5.852], [2.512, 9.402, 6.548], [7.661, 12.185, 9.75], [4.928, 14.437, 11.951], [2.622, 8.872, 14.429], [11.112, 6.619, 1.046], [12.698, 11.692, 3.468], [14.024, 11.715, 13.483], [14.4, 11.528, 7.694], [5.205, 11.65, 12.152], [7.88, 1.716, 5.097], [10.807, 8.472, 9.166], [14.492, 7.344, 7.996], [14.349, 0.881, 8.475], [7.779, 1.385, 9.465], [4.397, 12.508, 1.192], [11.152, 10.238, 1.268], [4.247, 10.437, 9.699], [10.839, 6.423, 11.032], [3.309, 11.988, 6.888], [12.141, 9.476, 5.175], [5.694, 5.606, 11.263], [7.737, 14.582, 11.898], [1.898, 13.676, 11.019]]}}, "notes_on_the_results": {"why_null": "Values of youngs_modulus_gpa, bulk_modulus_gpa and shear_modulus_gpa that aren't known to be sound are left out."}, "run_times": ["melt and quench on a learned NEP in LAMMPS, and an anneal on PET-MAD-S 1.6, of which only 4 hot melts are used here, 6 runs (100 atoms): 1,112 to 1,194 s each on 4 vCPUs (AMD EPYC).", "r²SCAN+rVV10 dynamics in the DFT code, for one of a quench's four stages, 16 runs (100 atoms): 191 to 262 s each on one H100.", "r²SCAN+rVV10 relaxation, 4 runs (100 atoms): 263 to 626 s each on 8 vCPUs (Intel Xeon).", "r²SCAN optical spectrum and HSE06 levels in the DFT code, 4 runs (100 atoms): 149 to 152 s each on 16 vCPUs (AMD EPYC).", "r²SCAN+rVV10 elastic constants in the DFT code, with the ions' moves proposed by the learned potential PET-MAD-S 1.6, 4 runs (100 atoms): 198 to 487 s each on 16 vCPUs (AMD EPYC, Intel Xeon).", "r²SCAN response to a field in the DFT code, 4 runs (100 atoms): 21 to 40 s each on one H100.", "r²SCAN+rVV10 force constants in the DFT code, along moves proposed by the learned potential PET-MAD-S 1.6, 4 runs (100 atoms): 133 to 285 s each on 16 vCPUs (AMD EPYC)."]}